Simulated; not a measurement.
{"material": "amorphous Ti₀.₉Dy₀.₁O₁.₉₅ on Ga₂AsP", "family": "amorphous insulators on silicon, germanium and other cubic channels", "design": {"channel": "Ga2AsP", "host": "Ti", "guest": "Dy", "share": 0.1, "nitrogen": 0}, "what": "one periodic stack of amorphous Ti₀.₉Dy₀.₁O₁.₉₅ and Ga₂AsP(001), with two interfaces", "formula": "Dy4Ga48Ti38As20O94P20", "method": "A stack is periodic, with two abrupt interfaces on Ga₂AsP(001), and has no native oxide, interlayer, hydrogen or fixed charge. Both of the channel's faces end in Ga. The insulator has just enough extra anions to take the electrons of the faces' cut bonds. The channel is an unstrained, ordered cell of eight atoms, and not a random alloy. The insulator was melted and quenched between the faces by the learned potential PET-MAD, with every mass set to 25 u, under restraints that keep the channel whole, its back bonds free of anions, the anions apart and the film unpolarised. Then r²SCAN relaxed it for up to about eight steps at one k-point, with the channel's inner planes held, and lined up the two sides by the potentials at their atoms. The insulator's edges are medians over 6 cells of the glass alone, which PET-MAD quenched and r²SCAN relaxed. They are from PBE0 with 1/ε∞ of exact exchange, in one snapshot of PET-MAD's zero-point and 300 K vibrations. The channel's edges are HSE06's at r²SCAN's lattice, with the valence edge raised as spin–orbit coupling raises r²SCAN's. The code is our DFT code, but for the channel's lattice and spin–orbit shift and the glass's ε∞, which are VASP's.", "check_against_measurements": {"summary": "This method failed its check, against internal photoemission from one group on 12 channels and photoemission from seven groups on silicon. Between channels, a change in the insulator's conduction edge over the channel's valence edge was 0.68 eV off (root mean square), where 0.5 was allowed and predicting no change gives 0.70. A change of insulator was 0.69 eV off for electrons, against 0.64, and 0.87 for holes, against 0.92. Without silica, both were about twice as far off as predicting no change. Against internal photoemission, the conduction edges of insulators other than silica lay 0.5 eV too low on silicon, on average, and 0.5 eV too high on germanium. Barriers for holes were 0.7 eV too high on average, and Al₂O₃'s and HfO₂'s on silicon 0.9 to 2.3 eV too high. Nine of the alloy channels weren't compared, SiGe among them. The channel's gap, which the barrier for electrons subtracts, is unchecked, as are the density, the permittivity and the bonds.", "properties": {}}, "known_limit": "Where our DFT code holds a lanthanide's 4f shell in the core, it uses pslibrary's PAW files with an added f projector. That projector was set by agreement with VASP, so a repeat in VASP isn't wholly independent.", "caveats": ["The potential feels no long-range field, and it sets where the ions near the interface end up, and so the interface's dipole. Melting eight pairs again in r²SCAN moved their mean barriers by up to 0.7 eV, and the standard errors leave that out.", "A stack has a gap if r²SCAN gives it over 0.3 eV at its one k-point. The others are averaged in, and the mean is unsound if they are the majority.", "The learned potential treated Dy as Y. DFT has Dy with its 4f shell in the core, so the edges leave out any 4f levels.", "By our own rule, a cell is partly crystallised if its cations' strongest Bragg peak is over half a perfect crystal's. Glassy ones have 0.15 to 0.4 of it, and some lie between.", "The hybrid's gaps of these glasses can miss those of real films by about 2 eV either way. Silica's is 9.9 eV against a measured 8.9 (Afanas'ev and Stesmans, 2000)."], "this_stack": {"electron_barrier_ev": 0.595, "hole_barrier_ev": 2.141, "r2scan_gap_at_one_k_point_ev": 1.862}, "mean_of_all_stacks": {"electron_barrier_ev": 0.248, "hole_barrier_ev": 2.492, "percent_with_a_gap": 100.0}, "partly_crystallised": false, "strongest_bragg_peak_of_the_cations": 0.229, "mean_atom_of_the_channel_faces": {"bonds_to_insulator_anions": 2.0, "bonds_to_insulator_cations": 0.062, "bonds_along_the_face": 0.0, "share_with_under_four_bonds": 0.0}, "largest_force_left_ev_angstrom": 0.15, "quench_ps": 14.1, "structure_from_learned_potential": {"lattice_angstrom": [[11.115, 0.0, 0.0], [0.0, 11.115, 0.0], [0.0, 0.0, 31.439]], "sites_fractional": [["Ga", 0.0214, 0.0173, 0.4482], ["Ga", 0.2226, 0.2325, 0.4356], ["Ga", 0.9931, 0.473, 0.4464], ["Ga", 0.2678, 0.774, 0.4393], ["Ga", 0.4778, 0.9706, 0.444], ["Ga", 0.7603, 0.2751, 0.4391], ["Ga", 0.518, 0.5067, 0.4356], ["Ga", 0.7317, 0.7456, 0.4423], ["P", 0.1188, 0.3754, 0.3954], ["As", 0.3757, 0.1209, 0.3989], ["P", 0.1273, 0.8861, 0.3991], ["As", 0.3734, 0.6244, 0.3966], ["P", 0.6296, 0.3761, 0.3933], ["As", 0.8701, 0.1169, 0.4023], ["P", 0.6199, 0.8738, 0.3981], ["As", 0.8858, 0.63, 0.4039], ["Ga", 0.9974, 0.2438, 0.3542], ["Ga", 0.2466, 0.0024, 0.3529], ["Ga", 0.0073, 0.7544, 0.356], ["Ga", 0.2445, 0.4999, 0.3532], ["Ga", 0.5027, 0.2484, 0.3534], ["Ga", 0.7435, 0.9982, 0.3548], ["Ga", 0.5037, 0.7471, 0.353], ["Ga", 0.7552, 0.5077, 0.3543], ["P", 0.125, 0.125, 0.3094], ["As", 0.375, 0.375, 0.3094], ["P", 0.125, 0.625, 0.3094], ["As", 0.375, 0.875, 0.3094], ["P", 0.625, 0.125, 0.3094], ["As", 0.875, 0.375, 0.3094], ["P", 0.625, 0.625, 0.3094], ["As", 0.875, 0.875, 0.3094], ["Ga", 0.0044, 0.0, 0.2652], ["Ga", 0.2456, 0.25, 0.2652], ["Ga", 0.0044, 0.5, 0.2652], ["Ga", 0.2456, 0.75, 0.2652], ["Ga", 0.5044, 0.0, 0.2652], ["Ga", 0.7456, 0.25, 0.2652], ["Ga", 0.5044, 0.5, 0.2652], ["Ga", 0.7456, 0.75, 0.2652], ["P", 0.125, 0.375, 0.221], ["As", 0.375, 0.125, 0.221], ["P", 0.125, 0.875, 0.221], ["As", 0.375, 0.625, 0.221], ["P", 0.625, 0.375, 0.221], ["As", 0.875, 0.125, 0.221], ["P", 0.625, 0.875, 0.221], ["As", 0.875, 0.625, 0.221], ["Ga", 0.0044, 0.25, 0.1768], ["Ga", 0.2456, 0.0, 0.1768], ["Ga", 0.0044, 0.75, 0.1768], ["Ga", 0.2456, 0.5, 0.1768], ["Ga", 0.5044, 0.25, 0.1768], ["Ga", 0.7456, 0.0, 0.1768], ["Ga", 0.5044, 0.75, 0.1768], ["Ga", 0.7456, 0.5, 0.1768], ["P", 0.125, 0.125, 0.1326], ["As", 0.375, 0.375, 0.1326], ["P", 0.125, 0.625, 0.1326], ["As", 0.375, 0.875, 0.1326], ["P", 0.625, 0.125, 0.1326], ["As", 0.875, 0.375, 0.1326], ["P", 0.625, 0.625, 0.1326], ["As", 0.875, 0.875, 0.1326], ["Ga", 0.0035, 0.9947, 0.0853], ["Ga", 0.2498, 0.2478, 0.0902], ["Ga", 0.0026, 0.5007, 0.089], ["Ga", 0.2501, 0.7477, 0.0856], ["Ga", 0.5032, 0.9981, 0.0875], ["Ga", 0.7514, 0.248, 0.0878], ["Ga", 0.4997, 0.5026, 0.0867], ["Ga", 0.7437, 0.7554, 0.0883], ["P", 0.1295, 0.3724, 0.0483], ["As", 0.3743, 0.1256, 0.0441], ["P", 0.1245, 0.8633, 0.0392], ["As", 0.3771, 0.626, 0.0361], ["P", 0.6296, 0.3776, 0.0459], ["As", 0.8741, 0.1213, 0.0393], ["P", 0.6225, 0.8743, 0.0416], ["As", 0.8767, 0.6326, 0.0463], ["Ga", 0.0375, 0.2282, 0.004], ["Ga", 0.2408, 0.0019, 0.0001], ["Ga", 0.0123, 0.7208, 0.9935], ["Ga", 0.2254, 0.5014, 0.9985], ["Ga", 0.5244, 0.2388, 0.0048], ["Ga", 0.7231, 0.0123, 0.9952], ["Ga", 0.5376, 0.7296, 0.9925], ["Ga", 0.7418, 0.5136, 0.004], ["O", 0.1655, 0.0146, 0.889], ["O", 0.8459, 0.0157, 0.7874], ["O", 0.2988, 0.5879, 0.7886], ["O", 0.07, 0.102, 0.8159], ["Ti", 0.01, 0.9349, 0.633], ["O", 0.3768, 0.5063, 0.6244], ["Ti", 0.1011, 0.2826, 0.6204], ["O", 0.9416, 0.4342, 0.8862], ["O", 0.3675, 0.8859, 0.8613], ["O", 0.9582, 0.771, 0.9426], ["Ti", 0.5529, 0.3481, 0.7354], ["O", 0.4841, 0.2176, 0.7028], ["O", 0.5917, 0.4657, 0.6959], ["O", 0.7858, 0.5297, 0.5272], ["Ti", 0.0861, 0.0392, 0.761], ["Ti", 0.7993, 0.3635, 0.5304], ["Ti", 0.2077, 0.4607, 0.7679], ["O", 0.9007, 0.6862, 0.8101], ["Ti", 0.8417, 0.8407, 0.9111], ["O", 0.726, 0.2162, 0.667], ["O", 0.8275, 0.2171, 0.8266], ["O", 0.6179, 0.1275, 0.9743], ["Dy", 0.7537, 0.4043, 0.6442], ["O", 0.0253, 0.1086, 0.6325], ["O", 0.5441, 0.6295, 0.848], ["Ti", 0.3961, 0.6095, 0.5799], ["O", 0.2052, 0.683, 0.6518], ["Ti", 0.9873, 0.4523, 0.9412], ["O", 0.994, 0.633, 0.726], ["O", 0.0797, 0.4562, 0.4994], ["O", 0.841, 0.9964, 0.6581], ["O", 0.0059, 0.9139, 0.7304], ["Ti", 0.3228, 0.2651, 0.8418], ["O", 0.201, 0.098, 0.7311], ["O", 0.7503, 0.7751, 0.5005], ["O", 0.6927, 0.287, 0.7511], ["O", 0.9353, 0.3169, 0.6486], ["O", 0.2266, 0.2461, 0.6498], ["O", 0.1656, 0.9159, 0.6605], ["O", 0.4618, 0.2671, 0.8769], ["O", 0.4784, 0.4167, 0.4813], ["Ti", 0.5761, 0.1914, 0.9136], ["Ti", 0.397, 0.4085, 0.917], ["O", 0.6019, 0.0308, 0.6357], ["O", 0.8523, 0.4451, 0.9688], ["Ti", 0.4334, 0.9083, 0.9156], ["O", 0.9982, 0.9273, 0.4956], ["O", 0.0925, 0.1617, 0.4682], ["O", 0.4753, 0.9704, 0.6939], ["O", 0.6953, 0.4812, 0.8922], ["Dy", 0.1394, 0.7713, 0.714], ["O", 0.517, 0.7824, 0.9369], ["Ti", 0.5134, 0.9854, 0.828], ["O", 0.0457, 0.3047, 0.9518], ["O", 0.7021, 0.0666, 0.5603], ["O", 0.7678, 0.6016, 0.6632], ["O", 0.1927, 0.6695, 0.4763], ["Ti", 0.8946, 0.1638, 0.6689], ["Ti", 0.115, 0.1547, 0.9144], ["O", 0.021, 0.6846, 0.539], ["O", 0.7245, 0.3527, 0.5798], ["O", 0.9686, 0.7864, 0.6591], ["O", 0.2542, 0.7031, 0.5654], ["Ti", 0.2368, 0.9764, 0.8379], ["Ti", 0.7277, 0.1523, 0.7845], ["Ti", 0.1618, 0.6032, 0.5247], ["Ti", 0.5134, 0.8702, 0.6397], ["Dy", 0.7027, 0.716, 0.8148], ["O", 0.6372, 0.8922, 0.8284], ["O", 0.4702, 0.5453, 0.9256], ["O", 0.8896, 0.9039, 0.5847], ["Dy", 0.3033, 0.0791, 0.6748], ["O", 0.6238, 0.6163, 0.4608], ["O", 0.7687, 0.5947, 0.7446], ["O", 0.8686, 0.3782, 0.4636], ["O", 0.9662, 0.1557, 0.8941], ["O", 0.4999, 0.4291, 0.781], ["Ti", 0.3813, 0.3591, 0.5198], ["O", 0.5896, 0.129, 0.8101], ["O", 0.6914, 0.0507, 0.7314], ["O", 0.1343, 0.1107, 0.9751], ["O", 0.7092, 0.2491, 0.8948], ["O", 0.3351, 0.9479, 0.9571], ["O", 0.3297, 0.7788, 0.7211], ["Ti", 0.9123, 0.5572, 0.7808], ["Ti", 0.2338, 0.518, 0.6538], ["Ti", 0.4318, 0.5403, 0.8178], ["O", 0.2708, 0.3238, 0.79], ["O", 0.2709, 0.4205, 0.9514], ["O", 0.9395, 0.2812, 0.5396], ["Ti", 0.9937, 0.8434, 0.5436], ["O", 0.4463, 0.9276, 0.7796], ["Ti", 0.0876, 0.2859, 0.5156], ["O", 0.5396, 0.615, 0.5521], ["O", 0.5643, 0.7599, 0.6828], ["O", 0.4922, 0.3028, 0.9523], ["O", 0.9378, 0.1306, 0.7222], ["Ti", 0.8732, 0.6949, 0.694], ["O", 0.0859, 0.5743, 0.9737], ["O", 0.3613, 0.9488, 0.621], ["O", 0.7368, 0.726, 0.8882], ["O", 0.6415, 0.8368, 0.6015], ["O", 0.8031, 0.4616, 0.8144], ["O", 0.3728, 0.8676, 0.4668], ["O", 0.6994, 0.2582, 0.4956], ["Ti", 0.8457, 0.9642, 0.7307], ["O", 0.4727, 0.2418, 0.546], ["Ti", 0.4692, 0.8302, 0.734], ["O", 0.7664, 0.9354, 0.9475], ["Ti", 0.6721, 0.639, 0.518], ["O", 0.3063, 0.4982, 0.5408], ["Ti", 0.2547, 0.8171, 0.6154], ["O", 0.6544, 0.6218, 0.9719], ["O", 0.4165, 0.7437, 0.6161], ["O", 0.2626, 0.2953, 0.4878], ["Ti", 0.6172, 0.6114, 0.9069], ["O", 0.3371, 0.102, 0.8274], ["O", 0.897, 0.9342, 0.8672], ["O", 0.5292, 0.0318, 0.8949], ["O", 0.1128, 0.8858, 0.5841], ["O", 0.5507, 0.0564, 0.4858], ["Ti", 0.8027, 0.3774, 0.863], ["Ti", 0.9266, 0.081, 0.8439], ["O", 0.5559, 0.6901, 0.7593], ["Ti", 0.5992, 0.1522, 0.5263], ["O", 0.3555, 0.4499, 0.8575], ["Ti", 0.6028, 0.109, 0.6877], ["O", 0.1618, 0.2597, 0.5641], ["O", 0.1734, 0.9123, 0.7889], ["O", 0.2265, 0.4775, 0.7098], ["O", 0.1197, 0.4498, 0.6212], ["Ti", 0.6354, 0.6239, 0.712], ["O", 0.0565, 0.4727, 0.7853], ["Ti", 0.7353, 0.9662, 0.6036], ["O", 0.7839, 0.8148, 0.7219], ["O", 0.2124, 0.2572, 0.8835]]}, "structure_after_r2scan": {"lattice_angstrom": [[11.115, 0.0, 0.0], [0.0, 11.115, 0.0], [0.0, 0.0, 31.439]], "sites_fractional": [["Ga", 0.0171, 0.016, 0.4466], ["Ga", 0.2204, 0.2293, 0.4361], ["Ga", 0.9934, 0.469, 0.4462], ["Ga", 0.2679, 0.7739, 0.439], ["Ga", 0.474, 0.9705, 0.4444], ["Ga", 0.7599, 0.2777, 0.4396], ["Ga", 0.5211, 0.5137, 0.4372], ["Ga", 0.7399, 0.7451, 0.4454], ["P", 0.1197, 0.3735, 0.3953], ["As", 0.375, 0.1209, 0.3989], ["P", 0.1277, 0.8866, 0.3988], ["As", 0.3757, 0.6258, 0.3967], ["P", 0.6294, 0.3801, 0.3943], ["As", 0.8688, 0.1206, 0.4018], ["P", 0.6237, 0.8738, 0.4007], ["As", 0.8866, 0.6283, 0.4045], ["Ga", 0.9982, 0.2443, 0.3538], ["Ga", 0.2468, 0.0029, 0.3526], ["Ga", 0.0076, 0.754, 0.3558], ["Ga", 0.2455, 0.5002, 0.3533], ["Ga", 0.5035, 0.2498, 0.3538], ["Ga", 0.7431, 0.9984, 0.3549], ["Ga", 0.5068, 0.749, 0.3537], ["Ga", 0.7547, 0.5084, 0.3541], ["P", 0.125, 0.125, 0.3094], ["As", 0.375, 0.375, 0.3094], ["P", 0.125, 0.625, 0.3094], ["As", 0.375, 0.875, 0.3094], ["P", 0.625, 0.125, 0.3094], ["As", 0.875, 0.375, 0.3094], ["P", 0.625, 0.625, 0.3094], ["As", 0.875, 0.875, 0.3094], ["Ga", 0.0044, 0.0, 0.2652], ["Ga", 0.2456, 0.25, 0.2652], ["Ga", 0.0044, 0.5, 0.2652], ["Ga", 0.2456, 0.75, 0.2652], ["Ga", 0.5044, 0.0, 0.2652], ["Ga", 0.7456, 0.25, 0.2652], ["Ga", 0.5044, 0.5, 0.2652], ["Ga", 0.7456, 0.75, 0.2652], ["P", 0.125, 0.375, 0.221], ["As", 0.375, 0.125, 0.221], ["P", 0.125, 0.875, 0.221], ["As", 0.375, 0.625, 0.221], ["P", 0.625, 0.375, 0.221], ["As", 0.875, 0.125, 0.221], ["P", 0.625, 0.875, 0.221], ["As", 0.875, 0.625, 0.221], ["Ga", 0.0044, 0.25, 0.1768], ["Ga", 0.2456, 0.0, 0.1768], ["Ga", 0.0044, 0.75, 0.1768], ["Ga", 0.2456, 0.5, 0.1768], ["Ga", 0.5044, 0.25, 0.1768], ["Ga", 0.7456, 0.0, 0.1768], ["Ga", 0.5044, 0.75, 0.1768], ["Ga", 0.7456, 0.5, 0.1768], ["P", 0.125, 0.125, 0.1326], ["As", 0.375, 0.375, 0.1326], ["P", 0.125, 0.625, 0.1326], ["As", 0.375, 0.875, 0.1326], ["P", 0.625, 0.125, 0.1326], ["As", 0.875, 0.375, 0.1326], ["P", 0.625, 0.625, 0.1326], ["As", 0.875, 0.875, 0.1326], ["Ga", 0.0027, 0.9945, 0.0849], ["Ga", 0.2487, 0.2486, 0.0906], ["Ga", 0.0007, 0.5031, 0.0894], ["Ga", 0.2482, 0.7479, 0.0852], ["Ga", 0.5019, 0.9992, 0.0877], ["Ga", 0.7512, 0.2466, 0.0884], ["Ga", 0.4988, 0.5031, 0.0871], ["Ga", 0.7432, 0.7554, 0.0884], ["P", 0.1262, 0.3738, 0.0495], ["As", 0.3721, 0.1272, 0.0444], ["P", 0.1215, 0.8626, 0.0382], ["As", 0.3734, 0.6231, 0.0362], ["P", 0.6299, 0.3773, 0.0475], ["As", 0.8702, 0.1202, 0.0393], ["P", 0.6201, 0.8733, 0.0422], ["As", 0.8753, 0.6328, 0.0459], ["Ga", 0.0326, 0.2317, 0.0062], ["Ga", 0.2372, 0.0058, 0.0004], ["Ga", 0.0091, 0.7177, 0.9916], ["Ga", 0.2207, 0.4975, 0.9985], ["Ga", 0.5244, 0.2399, 0.0063], ["Ga", 0.7188, 0.0103, 0.9953], ["Ga", 0.5335, 0.7273, 0.994], ["Ga", 0.7376, 0.5134, 0.0047], ["O", 0.154, 0.0136, 0.8974], ["O", 0.8307, 0.0181, 0.7885], ["O", 0.2812, 0.5843, 0.7903], ["O", 0.0579, 0.0896, 0.8188], ["Ti", 0.9783, 0.9224, 0.6245], ["O", 0.3552, 0.5014, 0.6236], ["Ti", 0.075, 0.269, 0.6175], ["O", 0.9307, 0.431, 0.8854], ["O", 0.3649, 0.8885, 0.8653], ["O", 0.947, 0.7585, 0.9406], ["Ti", 0.5379, 0.3399, 0.7373], ["O", 0.4691, 0.212, 0.7068], ["O", 0.5625, 0.4578, 0.6971], ["O", 0.7726, 0.5286, 0.5301], ["Ti", 0.0893, 0.9973, 0.7701], ["Ti", 0.7966, 0.3604, 0.5311], ["Ti", 0.1869, 0.4657, 0.7679], ["O", 0.8755, 0.6888, 0.808], ["Ti", 0.831, 0.8348, 0.9102], ["O", 0.6979, 0.2071, 0.6647], ["O", 0.8148, 0.2176, 0.8262], ["O", 0.6112, 0.1246, 0.975], ["Dy", 0.7301, 0.3949, 0.6446], ["O", 0.9961, 0.0952, 0.6246], ["O", 0.5297, 0.6246, 0.848], ["Ti", 0.3809, 0.6058, 0.5791], ["O", 0.1741, 0.6724, 0.6436], ["Ti", 0.9797, 0.4537, 0.9399], ["O", 0.9534, 0.6239, 0.7226], ["O", 0.0801, 0.4484, 0.4986], ["O", 0.812, 0.9855, 0.6492], ["O", 0.9918, 0.8952, 0.7371], ["Ti", 0.3023, 0.2688, 0.8433], ["O", 0.1904, 0.062, 0.7354], ["O", 0.7725, 0.7708, 0.505], ["O", 0.6858, 0.2904, 0.7504], ["O", 0.9091, 0.3049, 0.6452], ["O", 0.1886, 0.2294, 0.6523], ["O", 0.1323, 0.9038, 0.6553], ["O", 0.4392, 0.2608, 0.8826], ["O", 0.4788, 0.4191, 0.4815], ["Ti", 0.5669, 0.1923, 0.915], ["Ti", 0.3952, 0.4071, 0.9196], ["O", 0.5773, 0.0176, 0.6355], ["O", 0.8468, 0.449, 0.9681], ["Ti", 0.4373, 0.9118, 0.918], ["O", 0.9781, 0.9201, 0.4915], ["O", 0.0898, 0.1569, 0.4687], ["O", 0.4446, 0.9673, 0.6928], ["O", 0.6842, 0.4808, 0.8936], ["Dy", 0.1047, 0.7492, 0.7042], ["O", 0.5156, 0.7826, 0.9387], ["Ti", 0.4994, 0.9896, 0.8273], ["O", 0.0348, 0.3058, 0.9531], ["O", 0.686, 0.0682, 0.5608], ["O", 0.7306, 0.596, 0.6642], ["O", 0.1863, 0.6631, 0.4719], ["Ti", 0.8633, 0.1489, 0.6616], ["Ti", 0.0985, 0.1602, 0.9166], ["O", 0.0059, 0.6721, 0.5318], ["O", 0.716, 0.3455, 0.5791], ["O", 0.9359, 0.7814, 0.6578], ["O", 0.2423, 0.7017, 0.5599], ["Ti", 0.2294, 0.9778, 0.8478], ["Ti", 0.7134, 0.1556, 0.7838], ["Ti", 0.153, 0.6003, 0.5207], ["Ti", 0.4841, 0.8637, 0.6382], ["Dy", 0.6767, 0.7163, 0.8123], ["O", 0.6225, 0.8956, 0.8274], ["O", 0.4573, 0.5514, 0.9266], ["O", 0.8549, 0.8825, 0.5797], ["Dy", 0.2631, 0.0566, 0.6734], ["O", 0.6225, 0.6272, 0.4651], ["O", 0.7303, 0.5992, 0.7467], ["O", 0.867, 0.3794, 0.4656], ["O", 0.9502, 0.1535, 0.896], ["O", 0.4824, 0.4199, 0.7834], ["Ti", 0.3786, 0.361, 0.5191], ["O", 0.574, 0.1349, 0.8088], ["O", 0.6736, 0.0477, 0.7313], ["O", 0.1286, 0.1158, 0.9773], ["O", 0.6972, 0.2494, 0.8939], ["O", 0.3397, 0.9569, 0.9588], ["O", 0.2878, 0.7902, 0.7214], ["Ti", 0.8867, 0.5593, 0.7795], ["Ti", 0.2094, 0.5108, 0.6506], ["Ti", 0.4161, 0.5353, 0.8185], ["O", 0.2461, 0.3281, 0.7917], ["O", 0.2689, 0.406, 0.954], ["O", 0.939, 0.285, 0.5431], ["Ti", 0.9424, 0.821, 0.5335], ["O", 0.4309, 0.9285, 0.7794], ["Ti", 0.0858, 0.2792, 0.5159], ["O", 0.531, 0.6091, 0.5538], ["O", 0.5312, 0.7565, 0.6833], ["O", 0.5019, 0.3139, 0.9546], ["O", 0.9062, 0.1135, 0.7143], ["Ti", 0.8345, 0.6963, 0.6927], ["O", 0.0843, 0.5717, 0.9726], ["O", 0.3322, 0.9409, 0.618], ["O", 0.7212, 0.7267, 0.8865], ["O", 0.6069, 0.8267, 0.5983], ["O", 0.784, 0.4611, 0.8144], ["O", 0.3721, 0.8651, 0.4679], ["O", 0.6986, 0.2568, 0.496], ["Ti", 0.835, 0.9636, 0.7338], ["O", 0.4675, 0.2483, 0.5479], ["Ti", 0.4336, 0.8288, 0.7337], ["O", 0.7623, 0.9296, 0.9483], ["Ti", 0.6666, 0.6417, 0.5225], ["O", 0.2966, 0.4954, 0.5399], ["Ti", 0.2237, 0.8126, 0.6089], ["O", 0.6483, 0.6194, 0.9726], ["O", 0.3882, 0.7361, 0.6161], ["O", 0.2617, 0.2909, 0.4882], ["Ti", 0.6064, 0.6117, 0.9077], ["O", 0.3246, 0.1036, 0.8311], ["O", 0.8855, 0.9326, 0.8674], ["O", 0.5296, 0.0337, 0.8948], ["O", 0.0757, 0.8653, 0.5788], ["O", 0.5404, 0.0621, 0.4863], ["Ti", 0.7895, 0.3773, 0.863], ["Ti", 0.9116, 0.0807, 0.8452], ["O", 0.5175, 0.6872, 0.7593], ["Ti", 0.5906, 0.1578, 0.5263], ["O", 0.3459, 0.4451, 0.8596], ["Ti", 0.5766, 0.0968, 0.6886], ["O", 0.1574, 0.2456, 0.5641], ["O", 0.1713, 0.8913, 0.8031], ["O", 0.197, 0.4973, 0.7088], ["O", 0.0985, 0.4359, 0.6188], ["Ti", 0.5987, 0.6176, 0.7126], ["O", 0.0374, 0.4861, 0.7858], ["Ti", 0.7065, 0.9544, 0.6006], ["O", 0.76, 0.8191, 0.7227], ["O", 0.1845, 0.2612, 0.8815]]}, "definitions": "The barrier for holes is the channel's valence edge less the insulator's, and that for electrons is the insulator's conduction edge less the channel's. By our own rule, the glass's valence edge passes over one filled level for every 20 anions, which in oxides usually puts it 0.2 to 0.7 eV under the highest, and with nitrogen can put it further. Its conduction edge passes over up to as many empty levels that are spread over fewer than ten atoms.", "run_times": ["r²SCAN and HSE06 on the channel's crystal in our DFT code (8 atoms): 49 s on 16 vCPUs (AMD EPYC).", "melt, quench and vibrations of the glass with PET-MAD, 6 runs (106 atoms): 1,213 to 2,264 s each on 4 vCPUs (AMD EPYC, Intel Xeon).", "r²SCAN relaxation of the glass in our DFT code, 6 runs (106 atoms): 212 to 437 s each on 16 vCPUs (AMD EPYC, Intel Xeon).", "levels of the glass in our DFT code, once with HSE06 and twice with dielectric-dependent PBE0, 6 runs (106 atoms): 451 to 888 s each on 16 vCPUs (AMD EPYC, Intel Xeon).", "melt and quench of the insulator on the channel with PET-MAD, 10 runs (224 atoms): 510 to 1,160 s each on 16 vCPUs (AMD EPYC, Intel Xeon).", "r²SCAN relaxation of the stack in our DFT code, 10 runs (224 atoms): 182 to 476 s each on 16 vCPUs (AMD EPYC, Intel Xeon)."]}